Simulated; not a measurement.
{"formula": "VMoNiIr", "space_group": "Pmmm", "property": "Bader charges", "method": {"name": "r²SCAN, with Bader's analysis of the density", "program": "our DFT code", "known_error": "In our tests on over 100 crystals, our DFT code's and VASP's mean charges of an element differed by 0.01 e in the median, and by about 0.3 e at most, in perchlorates, where our DFT code's match a calculation with all the electrons."}, "notes": ["A Bader charge is not an oxidation state: in a salt it's usually smaller, and in an alloy it also counts how the atoms share the space.", "Our own script averages the atoms' charges, and gives any maximum of the density on a bond between two like atoms of a non-metal or metalloid to those atoms.", "Electrons between the atoms, as in an electride, count as an atom's unless the density has a maximum there.", "The values leave out spin–orbit coupling."], "values": {"mean_charges_e": {"V": 1.08, "Mo": 0.51, "Ni": -0.33, "Ir": -1.26}, "mean_basin_volumes_Å3": {"V": 9.3, "Mo": 13.7, "Ni": 11.6, "Ir": 18.3}}, "structure": {"cell": {"a": 3.661, "b": 3.765, "c": 3.839}, "sites": [["V", "1a", 0, 0, 0], ["Mo", "1f", 0.5, 0.5, 0], ["Ni", "1g", 0, 0.5, 0.5], ["Ir", "1d", 0.5, 0, 0.5]], "relaxed_in": "r²SCAN", "starting_structure": "a calculated one from the Alexandria database"}, "ground_state": {"method": "r²SCAN", "program": "our DFT code", "energy_above_hull_meV_per_atom": 40, "magnetic_order": "none"}, "run_times": {"this_property": ["Our DFT code, r²SCAN single point with Bader charges (4 atoms, 4,004 k-points): 38 s on 4 vCPUs (AMD EPYC)."]}}